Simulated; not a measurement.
{"formula": "C9H10O2", "space_group": "P2_1", "property": "effective masses", "method": {"name": "r²SCAN+rVV10 without spin–orbit coupling or phonons, as the bare bands' conductivity masses, averaged over each edge's carriers at 300 K", "program": "The DFT code and BoltzTraP2 26.3.1"}, "notes": ["A carrier's mass is the harmonic mean over directions.", "The distance to the next band is the least at one k-point, among the states within 0.1 eV of the edge.", "Coordinates of k are in the reciprocal axes of the conventional cell.", "The remaining notes are on the crystal's structure and ground state.", "In a crystal of molecules, the gap in r²SCAN+rVV10 was typically 35 to 45% narrower than by G₀W₀ in our tests."], "values": {"electron_mass_mₑ": 3.5, "electron_masses_by_direction_mₑ": {"at 3° from the normal to the bc plane": 2.1, "along b": 3.7, "at 3° from c": 9.2}, "electron_density_of_states_mass_mₑ": 3.7, "effective_density_of_conduction_states_at_300_K_per_cm3": 1.8e+20, "conduction_bottom_at": "zone-boundary point k = (0, 0, 0.5)", "distance_to_the_next_conduction_band_eV": 0.01, "hole_mass_mₑ": 3.4, "hole_masses_by_direction_mₑ": {"along b": 1.6, "at 5° from a": 4.6, "at 5° from the normal to the ab plane": 20}, "hole_density_of_states_mass_mₑ": 6.3, "effective_density_of_valence_states_at_300_K_per_cm3": 4e+20, "valence_top_at": "Γ", "distance_to_the_next_valence_band_eV": 0.0}, "structure": {"cell": {"a": 6.284, "b": 7.071, "c": 8.45, "beta": 100}, "sites": [["C", "2a", 0.0342, 0, 0.1338], ["C", "2a", 0.0659, 0.4662, 0.5363], ["C", "2a", 0.099, 0.4747, 0.3779], ["C", "2a", 0.1939, 0.537, 0.8343], ["C", "2a", 0.215, 0.5486, 0.6581], ["C", "2a", 0.2817, 0.5625, 0.3401], ["C", "2a", 0.3461, 0.3841, 0.9108], ["C", "2a", 0.3959, 0.6398, 0.6187], ["C", "2a", 0.4309, 0.6459, 0.4609], ["H", "2a", -0.0204, 0.413, 0.2841], ["H", "2a", 0.0359, -0.0004, 0.0049], ["H", "2a", 0.0765, 0.8955, 0.4367], ["H", "2a", 0.0969, 0.8648, 0.1833], ["H", "2a", 0.1426, 0.1117, 0.1884], ["H", "2a", 0.2557, 0.6688, 0.8922], ["H", "2a", 0.308, 0.5667, 0.2166], ["H", "2a", 0.3859, 0.1132, 0.9204], ["H", "2a", 0.4266, 0.2157, 0.5671], ["H", "2a", 0.5094, 0.7078, 0.713], ["O", "2a", 0.287, 0.2128, 0.8628], ["O", "2a", 0.4888, 0.9153, 0.9908]], "relaxed_in": "r²SCAN+rVV10", "starting_structure": "a measured one from the Crystallography Open Database"}, "ground_state": {"method": "r²SCAN+rVV10", "program": "dft", "energy_above_hull_meV_per_atom": 134, "magnetic_order": "none"}, "notes_on_the_results": {"notes": ["The valence band comes within 0.02 eV of its top at the zone-boundary point k = (0, 0, 0.5) too."], "on_the_method": {"known_error": "We have no test on crystals of molecules or on bands as narrow as its electrons' and holes', whose masses depend strongly on the functional, and whose real carriers often hop as small polarons."}}, "run_times": {"this_property": ["r²SCAN+rVV10 single point with band energies, 5 runs (42 atoms, 24 k-points): from 9 s (bands at 48 k-points) to 33 s (bands at 272 k-points) on 16 vCPUs (AMD EPYC), summing to 2.1 min.", "BoltzTraP2, band interpolation and Boltzmann transport (42 atoms, 7 bands, 553 irreducible k-points): 7 s on 4 vCPUs (AMD EPYC).", "Together these used 34 vCPU-minutes."]}}